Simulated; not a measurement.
{"formula": "DyCu(TeO3)2Cl", "space_group": "P2_1/c", "property": "magnetic ordering temperature, exchange couplings and magnons", "method": {"name": "r²SCAN+U (U = 3 eV on Cu) fit to collinear orders' energies, with a classical Monte Carlo", "program": "Our DFT code and UppASD 6.0.2", "known_error": "Our tests had too few crystals with such spins to give its error."}, "notes": ["These values belong to the calculated collinear order, which may well not be the real one, and another order would have others.", "The couplings are from the energies of collinear orders, with the relaxed crystal held. 18 runs were made, in cells of up to 88 atoms. The k-meshes have 6 to 12 points.", "Without a U, this fit gave KCuF₃ five times its measured temperature, so with spins on Cu its temperatures may be far too high.", "The model leaves out anisotropy, which can hold a collinear order against a small gain.", "The Curie–Weiss temperature is much rougher than an ordering temperature, and can have the wrong sign where couplings compete.", "A coupling's neighbours are the number of such pairs that an atom of its first site has, on average.", "With the same couplings, quantum spins S would have mean-field and Curie–Weiss temperatures (S + 1)/S times as large as these classical ones.", "With a U the couplings and magnons may still be too strong. Classical spins order too low, which can hide that in the temperature.", "The values leave out spin–orbit coupling.", "The remaining notes are on the crystal's structure and ground state.", "Dy is calculated as trivalent, with its 4f electrons held in the core, so their moment and levels are left out. Its PAW file is pslibrary's, regenerated with an added f projector that was set by agreement with VASP.", "In our tests on ten oxides and oxychlorides of divalent Cu, the gap in r²SCAN with a U missed measured ones by 0.4 eV on average, and was from 1.0 too narrow to 0.4 too wide.", "The ground state leaves out spin–orbit coupling, which may narrow its gap.", "r²SCAN+U can choose the wrong magnetic order, or give one to a crystal that really has none."], "caution": "Some of these results are doubtful; see the notes after them.", "structure": {"cell": {"a": 5.392, "b": 14.921, "c": 9.151, "beta": 98.81}, "sites": [["Dy", "4e", 0.2452, 0.0872, 0.4732], ["Cu", "4e", 0.2291, 0.223, 0.1713], ["Te", "4e", 0.2508, 0.6526, 0.7813], ["Te", "4e", 0.2726, 0.5882, 0.2948], ["Cl", "4e", 0.2193, 0.1068, 0.951], ["O", "4e", 0.001, 0.1753, 0.6017], ["O", "4e", 0.0262, 0.6762, 0.225], ["O", "4e", 0.129, 0.5169, 0.1364], ["O", "4e", 0.3763, 0.5449, 0.8725], ["O", "4e", 0.4694, 0.1399, 0.2944], ["O", "4e", 0.4868, 0.2127, 0.5937]], "relaxed_in": "r²SCAN+U (U = 3 eV on Cu)", "starting_structure": "a measured one from the Crystallography Open Database"}, "values": {"neel_temperature_without_4f_moments_K": 2.6, "mean_field_temperature_without_4f_moments_K": 13, "curie_weiss_temperature_without_4f_moments_K": -13, "model_keeps_the_order": false, "magnon_bandwidth_meV": null, "mean_spins_with_what_they_induce_μB": {"Cu": 1.0}, "chief_couplings": [{"pair": "Cu–Cu", "distance_Å": 4.65, "neighbours": 2, "spins": "opposed", "J_meV": -0.05}, {"pair": "Cu–Cu", "distance_Å": 5.39, "neighbours": 2, "spins": "opposed", "J_meV": -1.61}, {"pair": "Cu–Cu", "distance_Å": 6.57, "neighbours": 2, "spins": "parallel", "J_meV": 0.01}, {"pair": "Cu–Cu", "distance_Å": 7.6, "neighbours": 1, "spins": "opposed", "J_meV": -0.01}, {"pair": "Cu–Cu", "distance_Å": 8.06, "neighbours": 2, "spins": "opposed", "J_meV": 0.02}, {"pair": "Cu–Cu", "distance_Å": 8.06, "neighbours": 2, "spins": "parallel", "J_meV": 0.01}, {"pair": "Cu–Cu", "distance_Å": 8.09, "neighbours": 1, "spins": "parallel", "J_meV": 0.0}, {"pair": "Cu–Cu", "distance_Å": 9.05, "neighbours": 1, "spins": "opposed", "J_meV": -0.03}, {"pair": "Cu–Cu", "distance_Å": 9.15, "neighbours": 1, "spins": "parallel", "J_meV": -0.03}, {"pair": "Cu–Cu", "distance_Å": 9.15, "neighbours": 2, "spins": "parallel", "J_meV": 0.0}]}, "ground_state": {"method": "r²SCAN+U", "program": "our DFT code", "energy_above_hull_meV_per_atom": 0, "magnetic_order_without_4f_moments": "antiferromagnetic"}, "notes_on_the_results": {"notes": ["They are fitted to E = −Σ J e·e over pairs of unit vectors, so a positive J favours parallel spins. There are 10 couplings, out to 9.2 Å, which take in those of longer bonds. The fit has no separate term for one bond within that reach, at 7.63 Å, so its coupling is either missing or taken in by others. The fit misses the energies by 0.00 meV per spin, where those energies span 3.3 meV per spin. The 4f spins of Dy are left out, since those electrons are held in the core. So these results are for the other spins alone. In the real crystal the 4f spins couple to those, which can change the order, its temperature and its magnons, most where the other spins' own couplings are weak.", "All of one atom's couplings add up to: Cu +3.36 meV. In such a sum each counts as positive where it favours this order. In the model, parallel spins lie 3.3 meV per spin above this order, with the structure held.", "Cooled in UppASD, the model ends in a spiral or canted state, 0.01 meV per spin below this order. That gain is 0.4% of the cooled state's energy. In that state the Cu–Cu pairs at 8.06 Å that are opposed in this order have a mean cosine of +0.02, and the Cu–Cu pairs at 8.06 Å that are parallel in this order have a mean cosine of −0.02.", "In a classical Monte Carlo (UppASD) the cooled state orders at 2.6 K, against 13 K in mean field. That state isn't the collinear order that was calculated, but is nearly level with it and has no net moment either, so its temperatures are taken for the crystal's. In one direction its order has next to no stiffness, since its layers or chains are hardly coupled or since couplings cancel, and a lone layer or chain of such spins never quite orders. So the Monte Carlo's figure is only an estimate: the temperature at which the order spreads across the finite sample that was simulated, or across one of its layers. Whether and where the real crystal orders would depend on its anisotropy and on quantum fluctuations, which are left out."]}, "run_times": {"this_property": ["Our DFT code, r²SCAN+U single point, 18 runs (spin-polarised): from 13 s (44 atoms, 12 k-points) to 93 s (88 atoms, 12 k-points) on 16 vCPUs (AMD EPYC), summing to 15 min.", "UppASD, classical Heisenberg Monte Carlo temperature scan with the model's ground state (8 spins and 64 couplings per cell, supercells of some thousands of spins): 74 s on 16 vCPUs (AMD EPYC).", "Together these used 4.2 vCPU-hours."]}}